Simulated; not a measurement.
{"formula": "La2NBr2F", "space_group": "Ibam", "property": "point defect", "of": {"defect": "F on N's site"}, "method": {"name": "HSE06 supercell at one k-point, with the atoms held where r²SCAN left them after a search in PBEsol, and corrected for its size", "program": "VASP 6.6.1, with our DFT code for the band gap and the permittivities, and pydefect 0.10.1 for the correction"}, "notes": ["Charges from +2 to 0 were calculated, in a supercell of 60 atoms whose images lie 12.0 Å apart. There, at one mean-value k-point, away from Γ, VASP relaxed eight defect structures with PBEsol, and then, with r²SCAN, the best at each charge that the defect held. A relaxation stops, often at its first step in the second functional, once it is predicted to gain under 4 meV more in the first or 8 meV in the second, and that gain is counted. One that runs out of steps may have up to 50 meV left. The size correction (after Kumagai and Oba) uses a static permittivity of 12.2 to 18.1 by axis.", "Only the nearest neighbours are listed, so longer bonds may be left out.", "The remaining notes are on the crystal's structure and ground state.", "The gap of a halide in r²SCAN is typically 25 to 35% too narrow, by our tests."], "caution": "Some of these results are doubtful; see the notes after them.", "values": {"host_band_gap_eV": 3.76, "stable_charges": null, "transition_levels": [{"charges": "+2/+1", "above_valence_band_eV": null, "below_conduction_band_eV": null}, {"charges": "+1/0", "above_valence_band_eV": null, "below_conduction_band_eV": null}]}, "structure": {"cell": {"a": 6.016, "b": 14.862, "c": 5.983}, "sites": [["La", "8j", 0.2154, 0.0838, 0], ["N", "4a", 0, 0, 0.25], ["Br", "8j", 0.2323, 0.3193, 0], ["F", "4b", 0.5, 0, 0.25]], "relaxed_in": "r²SCAN", "starting_structure": "a calculated one, made by putting other elements into a structure from the Materials Project or the Crystallography Open Database and relaxing it with the learned potential PET-OMat"}, "ground_state": {"method": "r²SCAN", "program": "our DFT code", "energy_above_hull_meV_per_atom": 0, "magnetic_order": "none"}, "notes_on_the_results": {"notes": ["VASP then ran HSE06 on three of the defect's structures and on the perfect cell, with the atoms held. Those are the states that were stable in r²SCAN or might become so, and the hybrid hasn't tested any other charge. The valence-band top is the perfect cell's highest level, moved by r²SCAN's step from its k-point to the true top, and the gap of 3.8 eV is HSE06's by our DFT code.", "The study in r²SCAN has these doubts. At a charge of +1 the electron settles on La, whose empty 4f levels r²SCAN puts too low, so that charge's energy and levels aren't settled. Whether a charge more negative than +1 is stable isn't known, since that turns on an energy that this method can't give. The hybrid ran only on its structures, so a level beside a charge of +1 isn't settled here either.", "As the Fermi level rises through the gap, the defect's charge seems to go from +2 to +1, then 0. (+2/+1) isn't settled: at a charge of +1, the study in r²SCAN, with self-interaction taken out, traps its electron, and the hybrid binds it less than that study does, and by under 0.6 eV if at all, on a structure from that study. (+1/0) isn't settled: at a charge of +1, the study in r²SCAN, with self-interaction taken out, traps its electron, and the hybrid binds it less than that study does, and by under 0.6 eV if at all, on a structure from that study. It isn't known whether the defect can turn negative.", "Counting from the valence-band top, the study from r²SCAN's energies, in the same gap, has (+2/+1) at 2.83 eV; (+1/0) not settled. That study's energy at a charge of +1 isn't plain r²SCAN's, whose self-interaction tends to spread a carrier. The trapped electron's energy is taken from its orbital, as calculated in the same structure without that carrier. Not all of that study's levels are settled.", "At a charge of +2, it has 4 La at 2.53 Å, 2 F at 2.88 Å and 2 N at 2.92 Å, where N had 4 La at 2.34 Å, 2 N at 2.99 Å and 2 F at 3.01 Å.", "With self-interaction taken out, the study in r²SCAN traps an electron 0.93 eV from the conduction-band bottom, at a charge of +1. Methods can differ by half an eV or more on such a carrier, even on one structure.", "Much of the conduction-band bottom lies on La, whose 4f levels r²SCAN misplaces, so the defect's levels are less sure than usual.", "These further numbers aren't settled. A state at a charge of +1 isn't counted, since a carrier is bound less than in r²SCAN with its self-interaction taken out. If it is counted, then by HSE06's own states, at +2 and +1, (+2/+1) lies 0.19 eV below the conduction-band bottom. The energy of so spread an electron depends on the cell. At its one k-point, the perfect crystal's lowest empty level lies 0.39 eV above the conduction-band bottom, and the electron gains up to 0.10 eV by exchange with itself.", "HSE06 often makes so wide a gap too narrow, by a few tenths of an eV or, in the widest, by over 2 eV, so levels may lie further from one edge or both than is given, and one just inside the true gap may be missed."], "on_the_method": {"known_error": "This sort of defect wasn't checked systematically, but donors' levels deeper than 0.1 eV were 0.3 eV from measured ones on average, and anion vacancies' 0.5 eV."}}, "run_times": {"this_property": ["Our DFT code, r²SCAN single point (12 atoms, 32 k-points): 9 s on 4 vCPUs (Intel Xeon).", "Our DFT code, HSE06 single point with band energies (12 atoms, 32 k-points, bands at 1 k-point): 82 s on 16 vCPUs (Intel Xeon).", "Our DFT code, r²SCAN single point with band energies (12 atoms, 64 k-points, bands at 4 k-points): 17 s on 4 vCPUs (Intel Xeon).", "Our DFT code, r²SCAN DFPT Γ-point phonons, permittivity and Born charges with their ground state (12 atoms, 32 k-points, further k-points of its own for the field's response): 37 s on 16 vCPUs (Intel Xeon).", "pydefect, finite-size charge corrections, 12 runs: 2 to 3 s each on 4 vCPUs, summing to 30 s.", "Its runs, timed or not, include those on the perfect crystal, and the semilocal search for the defect's structures."]}}